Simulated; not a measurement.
{"film": "Ru", "face": "Ru(0001)", "precursor": "Ru(acac)3", "co_reactants": ["AlH3(N(CH3)3)"], "abbreviations": {"Hacac": "acetylacetone (enol), C5H8O2", "acac": "acetylacetonate, C5H7O2"}, "about": "A calculated cycle of thermal atomic layer deposition (ALD), in growth on one face of the film itself, so it says nothing of nucleation on another material. Its values are calculated, and use a measurement only where they say so. The precursor and the process may never have been tried, and volatility wasn't calculated. * marks an adsorbed species, (g) a gas and (s) a solid. Formulas show which atoms are joined, and no multiple bonds.", "caveat": "In rev-vdW-DF2's tests of this slab with Cl, CO and an adatom, a finer k-mesh than the energies' moved an energy of adsorption by up to 0.01 eV (0.5%), a wider cell (where the site was the same) by 0.01 eV (0.6%), and more held layers by 0.07 eV (3.3%), where the percentages are of those energies' mean size.", "series": ["Thermal ALD on Ru(0001) with AlH3(N(CH3)3), in which the metal's precursor changes", "Thermal ALD on Ru(0001) from Ru(acac)3, in which the co-reactant changes", "Thermal ALD from Ru(acac)3 and AlH3(N(CH3)3), in which the film or its face changes"], "conditions": "Ru(acac)3 at 10 Pa for 2 s, then AlH3(N(CH3)3) at 100 Pa for 10 s, each followed by 5 s in vacuum.", "method": {"slab": "The slab was cut from the crystal at rev-vdW-DF2's lattice (a = 2.711, c = 4.276 Å), and is 6.4 Å thick, with its lowest 50% of atoms held.", "dft": "Plane-wave PAW DFT in our DFT code. Each adsorbed fragment and each step was calculated alone on a slab about 11 to 14 Å wide. Learned potentials proposed poses and paths, and rev-vdW-DF2 gave the structures and the adsorbates' harmonic vibrations. r²SCAN+rVV10, optB88-vdW and RPBE are single points on those. optB88-vdW is close kin to rev-vdW-DF2, so their agreement shows little. RPBE has no dispersion, and can leave a molecule unbound on those structures, which acts as a false barrier to its landing, so its kinetics means little for bulky precursors.", "network": "The steps were listed by rule: the loss of each ligand, the scissions of small fragments, chosen transfers of H and of ligands, and the ways to volatile products. A step outside that list may be faster. A metal complex or silane that any of our cycles doses is taken only in the pose in which it lands, even where a step makes it on the face. Some have a form that is lower by 0.2 to about 2 eV, so such a step can be far too slow. A larger ligand breaks down only by the one or two routes that a rough search with the learned potential PET-MAD found easiest, and takes H in one order. That choice matters: for one Ru precursor, adding other cycles' carbon fragments cut the growth 7 to 600 times, and the precursor's own deposition thousands of times. The co-reactant by itself runs on all this cycle's steps, which depend on the precursor's ligands, so its own deposit, and whether growth counts as self-limited, can differ greatly between cycles on one face.", "rates": "Harmonic transition-state theory, on the adsorbates' own modes less a saddle's lowest, with those under 50 cm⁻¹ raised to that, and ideal gases with their full entropy. There's no tunnelling, and equivalent paths count once. Diffusion and a molecule's landing in its adsorbed state are assumed to have no barrier. An atom joins or leaves a solid, with no barrier, as a bare adatom. On a flat face a lone one usually lies well above the solid, so the last ligand may leave more easily at a real step or island. A metal atom can also do so with one of the face's O, as at a kink, and in a further run with one halogen. Either can give etching, which may or may not be real. Where DFT's layers of a compound film's own elements, or of Al or Zn, gather into islands, atoms also pass straight between those and the solids, which can speed etching as well as growth, though a step's values are a lone adatom's. Other atoms first have to leave theirs.", "simulation": "Our own mean-field rate equations, with 15 sites a nm² and nothing fitted to measurements, ran from the clean face for up to 100 cycles. Residues can go on building up for thousands, so even a growth that isn't marked as still changing may later fall, or stop. By-products never return, one with a metal, Si or B but no C or H leaves no faster than its vapour pressure in that functional allows (where it isn't also a reactant, and the calculated solids and 100 Pa of O2 can make it up; RPBE's is often many powers of ten above the others', and can give false etching), and the face keeps its structure. In a cycle, residues stay on top and block the face, and a solid that their chemical potentials favour is only noted. The precursor was also run by itself, on the steps that all its cycles on this face share, and once more with its metal's carbides, nitrides, oxides and phosphides free to grow and one atomic layer of the film within reach. Any carbon of its own can also become graphite, with no barrier, in a third such run, and in no other. In those three its own O, and its N except on a nitride, are crowded as its other fragments are. No other solid has a surface of its own, so the model can miss the growth of an oxide that ends a real window. The cycles ended sooner only where they repeated exactly, or were very slow to integrate. Any others are marked as still changing if their deposit varied by over 5% plus 0.005 atoms a nm² in the last 30, unless they swing. A swing's mean can depend on the time steps. Bare foreign adatoms that are under 1e-20 a site name no solid, unless the face also holds islands of them, or bare carbon chains.", "crowding": "A fragment's binding weakens as in DFT's layers of it, or of one with the same two or more atoms other than H, and steeply beyond the densest, which a small cell can make too sharp for a large ligand. Any other, and NH3, is raised by the layer's spreading pressure times its van der Waals footprint, and if it's volatile by at most its binding. Any attraction in DFT's layers is left out, unless single atoms gather into islands. A gas with a calculated vapour pressure counts as volatile above 1e-4 Pa, a sharp switch that can itself start or stop the growth. Only this cycle's own layers lend their curves, so another cycle on this face may crowd the same fragment differently. A molecule that may lie on top of the layer takes almost no room, so one that evaporates slowly can pile up past a layer. A metal complex's saddle is raised as its reactants are, and any other by the mean of its two sides. There are no hydrogen bonds between unlike species, so NH3 and H2O are hindered too much. In 5678 of our rev-vdW-DF2 calculations of a fragment or a saddle in a layer of another, made after this rule was chosen, the mean rise was 0.52 eV, and 0.80 eV by this rule, whose mean error was 0.50 eV (77% of the rises' mean size). 40% of those layers were of O, CO, Cl or F, and 75% on pure metals. A full layer can jam, since a step's products need their whole size in it, which can give a false lack of growth. Growth can be very sensitive to those sizes: making one residue 7% smaller cut one cycle's a hundredfold, and giving fragments that differ only in H their own sizes, in place of one, moved some onsets by over 200 K, in several functionals alike. The model also assumes that H crowds only H, that bare metal atoms crowd only each other, that a co-reactant's own O, N, halogen, Si, B, Al or Zn species crowd only each other (but for O beside a halide or oxide precursor), and that all the rest crowd each other. In DFT's layers those groups do crowd each other. The assumption stands in for a real layer's defects and for reactions on top of it, so the groups' amounts can add up to more than a real face holds. One further run has a single group. Where a layer was calculated in two cells, and its lone fragment binds more strongly in the wider one than in the narrower, that gain is left out, as is any smaller repulsion. Once off its Al, the alane's amine is crowded with the precursor's residues, on its own layer's curve, but is raised by at most its binding."}, "checks_against_measurements": ["This model missed our pass mark against published processes (70% of each outcome right, and temperatures within 50 K, better than guessing their median and 75% in order). So did an earlier version, whose cases guided its changes. It ran at its own doses, on flat faces, and is fitted to no case, but wasn't built blind to any. Growth counted, self-limited or not, at any temperature that the paper tried, unless one foreign solid stayed favoured. The figures are rev-vdW-DF2's. Its new cases are too few for a pass. Of 6 processes that grew the metal, it grew it in 3, but all of those are just old cases with one more dose. In 6 that grew an oxide or a nitride, it grew no metal, but nothing else either. For 7 precursors, its temperatures of decomposition were a mean 219 K from the published ones (42% of the absolute temperature; +162 K with its sign), or 120 K (23%; +40 K) if their carbon can become graphite, against 85 K for guessing their median. Many of the published ones are only upper bounds, and one is disputed. On the old cases, which are no test of the changes, it grew the metal in 19 of the 24 that did (RPBE in 4, and rev-vdW-DF2 in 2 if every adsorbate crowds every other), and wrongly in 3 of the 11 that didn't. It was off by 78 K (16%; +58 K) in 18 lowest reported temperatures of growth, against 47 K for guessing, and by 267 K (50%; +255 K) in 8 of decomposition, or 126 K (24%; +37 K) with graphite, against 86 K. Temperatures outside 50 to 650 °C count as those ends, and without graphite 9 of the 15 precursors didn't decompose below 650 °C. Most of the processes that grew the metal burn the ligands of Ru, Rh or Ir, and none confirms the model's growth from a chloride, or of a silicide or an aluminide.", "Against the tabulated enthalpies of 26 whole reactions of 12 precursors (halides, carbonyls and RuO₄), for each molecule of precursor, the mean absolute error was 1.57 eV (47% of the mean size) in rev-vdW-DF2, 1.59 (47%) in r²SCAN+rVV10, 1.94 (57%) in optB88-vdW and 1.76 (52%) in RPBE. Every one was too far uphill in every method, so the methods' spread doesn't show this error. VASP repeated three of them in all but RPBE, and was a further 0.05 to 0.36 eV uphill (2% to 13% of the error). In rev-vdW-DF2, 93 differences between them of over 0.3 eV (5.1 on average) were 15% off, and 95% had the right sign. So rev-vdW-DF2 missed our pass mark (0.5 eV and 15%). For 3 that burn two precursors' ligands, the mean absolute error was 5.53 eV (8.9% of the mean size) in rev-vdW-DF2, 4.46 (7.1%) in r²SCAN+rVV10, 5.67 (9.1%) in optB88-vdW and 4.88 (7.8%) in RPBE. So rev-vdW-DF2 missed our pass mark (the same).", "Against 15 barriers of small molecules on Ru, Rh, Ir and NiAl, derived from measurements (three are those of functionals that match molecular beams, one of them RPBE), the mean absolute error was 0.41 eV (46% of the mean size) in rev-vdW-DF2, 0.50 (55%) in r²SCAN+rVV10, 0.35 (39%) in optB88-vdW and 0.16 (18%) in RPBE. On average rev-vdW-DF2 put the 7 from the gas 0.56 eV (77%) too low, the 5 splittings on the surface 0.29 eV (31%) too low and the 3 recombinations 0.28 eV (22%) too high. In rev-vdW-DF2, 29 differences between them of over 0.2 eV (0.87 on average) were 58% off, and 86% had the right sign. So rev-vdW-DF2 missed our pass mark (0.2 eV and 25%, with differences under 50% off and 85% right in sign). RPBE met it. Trends between faces are barely tested. No measured case had a halogen, a precursor or a large ligand, or was on Mo or a silicide.", "Against 9 binding energies of H, O and small molecules on Ru, Rh and Ir, derived from measurements, the mean absolute error was 0.33 eV (29% of the mean size) in rev-vdW-DF2, 0.49 (43%) in r²SCAN+rVV10, 0.33 (29%) in optB88-vdW and 0.29 (25%) in RPBE. In rev-vdW-DF2, all of them were too strong. RPBE's error is mostly that of NH₃ and two alkanes, which it binds too weakly or not at all. In rev-vdW-DF2, 7 differences between them of over 0.2 eV (0.61 on average) were 25% off, and 100% had the right sign. So rev-vdW-DF2 missed our pass mark (0.2 eV and 25%, with differences under 50% off and 85% right in sign). Trends between faces are barely tested. No measured case had a halogen, a precursor or a large ligand, or was on Mo or a compound."], "this_network": {"fragments": 96, "steps": {"with a saddle": 143, "with no saddle on their lowest proposed path": 2, "with an estimated top": 1}, "layers": 19}, "how_steps_are_given": "Each functional's list is the reaction energy and the barrier (electronic, in eV), and log10 of the rate constant per second at 200, 300 and 400 °C. All are for the bare face, and count from reactants that lie apart, so crowding changes them. A rate is the constant times each reactant's coverage, and a landing's is for one site at its dose's pressure. The bonds and the prefactor are rev-vdW-DF2's, and the prefactor goes with the electronic barrier at 300 °C. The lists of fastest steps rank only scissions, chosen transfers and desorption, and not additions or most other reverse steps, which may be faster.", "cycle": {"simulation": "rev-vdW-DF2's at 400 °C", "outcome": "the cycles deposit an excess of the co-reactant's metal, with solid Ru2Al3 favoured; the co-reactant by itself, from the clean face, goes on depositing its own metal", "route": "A closed route for one unit of film, which doesn't run at any useful rate. It's pieced together from the commonest steps in any of that simulation's cycles, with a preference for taking up a co-reactant and for ordinary by-products.", "net": {"reaction": "Ru(acac)3(g) + 3/4 AlH3(N(CH3)3)(g) → Ru(s) + 3/4 AlH3(g) + Hacac(g) + 19/4 C2H4(g) + 2 CO2(g) + 3/4 HCN(g)", "electronic energy, and free energy at 200, 300 and 400 °C with each gas at 1 bar, in eV": {"rev-vdW-DF2": [4.88, -1.42, -2.6, -3.76], "r²SCAN+rVV10": [5.83, -0.46, -1.64, -2.8], "optB88-vdW": [4.99, -1.31, -2.49, -3.65], "RPBE": [2.55, -3.75, -4.93, -6.09]}, "agreement": "The functionals agree on the sign at 300 °C, where they differ by up to 3.29 eV, or 113% of its mean size.", "by_other_methods": {"about": "Enthalpy at 298 K, partly from measurement. The gases and the solid's free atoms are in each method, in Gaussians, with rev-vdW-DF2's vibrations. The atoms condense by their elements' measured enthalpies of sublimation (CRC Handbook, 2000), and a compound forms from its elements in rev-vdW-DF2. It has no spin–orbit coupling, whose lowering of a heavy atom would put deposition further downhill. No rate or simulation uses it. Against the tabulated enthalpies of 12 reductions of gaseous halides and oxides by H₂, the mean absolute error was 0.46 eV (20% of the mean size) in ωB97M-V, 0.55 (23%) in ωB97M(2) and 0.35 (15%) in CCSD(T). So ωB97M-V missed our pass mark (0.5 eV and 15%). On the 26 reactions by which the slabs' methods were checked, the mean absolute error was 0.72 eV (21% of the mean size) in ωB97M-V, 0.85 (25%) in ωB97M(2) and 0.32 (9.4%) in CCSD(T). On the 3 that burn ligands, the mean absolute error was 1.68 eV (2.7% of the mean size) in ωB97M-V, 1.68 (2.7%) in ωB97M(2) and 0.32 (2.1%) in CCSD(T) (on the 1 that gave a value). No scored case had Rh or Ir.", "enthalpy_at_25_°C_eV": {"ωB97M-V": 3.81, "ωB97M(2)": 4.08}}}, "doses": [{"dose": "Ru(acac)3", "sum": "13 Al(s) + Ru(acac)3(g) → Ru(s) + 13 AlH* + Hacac(g) + 2 CO2(g) + 4 C2*", "steps": [{"step": "Ru(acac)3(g) → Ru(acac)3*", "rev-vdW-DF2": [-3.3, 0.0, 3.6, 3.6, 3.5], "r²SCAN+rVV10": [-3.88, 0.0, 3.6, 3.6, 3.5], "optB88-vdW": [-3.23, 0.0, 3.6, 3.6, 3.5], "RPBE": [1.01, 1.01, -16.8, -15.0, -13.7]}, {"step": "Al(s) → Al*", "times": "13", "reaction_energy_eV": {"rev-vdW-DF2": -0.83, "r²SCAN+rVV10": -0.79, "optB88-vdW": -0.88, "RPBE": -0.51}}, {"step": "Ru(CH3C(O)CHC(CH2)O)(acac)* → Ru(acac)* + CH3C(O)CHC(CH2)O*", "note": "Its top is the highest of several saddles.", "rev-vdW-DF2": [0.34, 1.27, 0.2, 2.5, 4.1], "r²SCAN+rVV10": [0.42, 1.4, -1.2, 1.3, 3.1], "optB88-vdW": [0.26, 1.33, -0.4, 2.0, 3.7], "RPBE": [-0.86, 1.04, 2.6, 4.5, 5.8], "bonds_at_the_saddle": "Ru–O 2.94 Å", "log10_prefactor": 13.6}, {"step": "Ru(acac)* → Ru(CH3C(O)CHC(CH2)O)* + H*", "rev-vdW-DF2": [-0.72, 0.23, 10.7, 10.9, 11.0], "r²SCAN+rVV10": [-0.91, 0.08, 12.4, 12.2, 12.1], "optB88-vdW": [-0.56, 0.43, 8.6, 9.2, 9.5], "RPBE": [0.11, 1.06, 1.9, 3.6, 4.8], "bonds_at_the_saddle": "C–H 1.39 Å", "log10_prefactor": 12.9}, {"step": "Ru(CH3C(O)CHC(CH2)O)* → Ru* + CH3C(O)CHC(CH2)O*", "rev-vdW-DF2": [-0.05, 0.51, 7.1, 8.0, 8.7], "r²SCAN+rVV10": [-0.1, 0.51, 7.1, 8.0, 8.7], "optB88-vdW": [0.04, 0.51, 7.1, 8.0, 8.7], "RPBE": [0.18, 0.55, 6.7, 7.7, 8.4], "bonds_at_the_saddle": "Ru–O 2.33 Å", "log10_prefactor": 12.5}, {"step": "CH3C(O)CHC(CH2)O* → CH2C(O)CHC(CH2)O* + H*", "times": "2", "rev-vdW-DF2": [-0.6, 0.17, 11.9, 12.1, 12.2], "r²SCAN+rVV10": [-0.65, 0.18, 11.8, 12.0, 12.1], "optB88-vdW": [-0.53, 0.25, 11.0, 11.3, 11.5], "RPBE": [-0.47, 0.27, 10.9, 11.2, 11.4], "bonds_at_the_saddle": "C–H 1.44 Å", "log10_prefactor": 13.5}, {"step": "CH2C(O)CHC(CH2)O* → CH2C(O)CHC(CH)O* + H*", "times": "2", "rev-vdW-DF2": [0.43, 0.96, 4.6, 6.2, 7.2], "r²SCAN+rVV10": [0.42, 0.98, 4.4, 6.0, 7.1], "optB88-vdW": [0.56, 1.09, 3.3, 5.0, 6.3], "RPBE": [0.59, 1.13, 2.9, 4.7, 6.0], "bonds_at_the_saddle": "C–H 1.65 Å", "log10_prefactor": 14.6}, {"step": "CH2C(O)CHC(CH)O* → CH2C(O)CHC(C)O* + H*", "times": "2", "rev-vdW-DF2": [-0.2, 0.45, 9.4, 10.1, 10.6], "r²SCAN+rVV10": [-0.29, 0.41, 9.9, 10.5, 10.9], "optB88-vdW": [-0.16, 0.5, 8.9, 9.7, 10.2], "RPBE": [-0.2, 0.45, 9.4, 10.1, 10.5], "bonds_at_the_saddle": "C–H 1.62 Å", "log10_prefactor": 14.0}, {"step": "CH2C(O)CHC(C)O* → CH2C(CH)O* + CCO*", "times": "2", "rev-vdW-DF2": [0.13, 0.92, 5.1, 6.7, 7.9], "r²SCAN+rVV10": [0.21, 1.06, 3.6, 5.5, 6.9], "optB88-vdW": [0.12, 0.91, 5.2, 6.8, 8.0], "RPBE": [-0.25, 0.66, 7.9, 9.1, 9.9], "bonds_at_the_saddle": "C–C 1.93 Å", "log10_prefactor": 14.9}, {"step": "CH2C(CH)O* → CH2C(C)O* + H*", "times": "2", "rev-vdW-DF2": [-0.27, 0.37, 10.2, 10.7, 11.1], "r²SCAN+rVV10": [-0.33, 0.36, 10.3, 10.8, 11.2], "optB88-vdW": [-0.23, 0.41, 9.7, 10.3, 10.8], "RPBE": [-0.22, 0.41, 9.7, 10.3, 10.8], "bonds_at_the_saddle": "C–H 1.61 Å", "log10_prefactor": 14.0}, {"step": "CH2C(C)O* → CCO* + CH2*", "times": "2", "rev-vdW-DF2": [-0.27, 0.54, 8.8, 9.7, 10.3], "r²SCAN+rVV10": [-0.24, 0.63, 7.9, 9.0, 9.7], "optB88-vdW": [-0.24, 0.61, 8.1, 9.1, 9.8], "RPBE": [-0.49, 0.41, 10.3, 10.9, 11.3], "bonds_at_the_saddle": "C–C 1.91 Å", "log10_prefactor": 14.5}, {"step": "CCO* → CO* + C*", "times": "4", "rev-vdW-DF2": [-0.63, 0.38, 9.0, 9.6, 10.0], "r²SCAN+rVV10": [-0.81, 0.31, 9.7, 10.2, 10.6], "optB88-vdW": [-0.62, 0.43, 8.4, 9.2, 9.7], "RPBE": [-0.59, 0.44, 8.4, 9.1, 9.6], "bonds_at_the_saddle": "C–C 1.76 Å", "log10_prefactor": 13.0}, {"step": "CO* → C* + O*", "times": "2", "rev-vdW-DF2": [-0.25, 2.03, -8.7, -5.1, -2.5], "r²SCAN+rVV10": [-0.44, 2.07, -9.1, -5.4, -2.8], "optB88-vdW": [-0.18, 2.13, -9.8, -5.9, -3.2], "RPBE": [0.21, 2.42, -12.9, -8.5, -5.4], "bonds_at_the_saddle": "C–O 1.77 Å", "log10_prefactor": 12.8}, {"step": "CO* + O* → CO2*", "times": "2", "rev-vdW-DF2": [1.39, 1.67, -4.9, -1.8, 0.4], "r²SCAN+rVV10": [1.45, 1.85, -6.7, -3.3, -0.9], "optB88-vdW": [1.46, 1.68, -5.0, -1.9, 0.3], "RPBE": [1.5, 1.68, -4.9, -1.8, 0.3], "bonds_at_the_saddle": "O–C 1.69 Å", "log10_prefactor": 12.9}, {"step": "CO2* → CO2(g)", "times": "2", "rev-vdW-DF2": [0.5, 0.5, 10.9, 11.8, 12.4], "r²SCAN+rVV10": [0.74, 0.74, 8.3, 9.7, 10.6], "optB88-vdW": [0.45, 0.45, 11.4, 12.2, 12.8], "RPBE": [-0.37, 0.0, 13.0, 13.1, 13.1], "log10_prefactor": 16.2}, {"step": "CH2* → CH* + H*", "times": "2", "rev-vdW-DF2": [-0.59, 0.07, 12.9, 12.9, 13.0], "r²SCAN+rVV10": [-0.65, 0.06, 13.0, 13.0, 13.0], "optB88-vdW": [-0.57, 0.08, 12.7, 12.8, 12.8], "RPBE": [-0.55, 0.07, 12.8, 12.9, 12.9], "bonds_at_the_saddle": "C–H 1.50 Å", "log10_prefactor": 13.5}, {"step": "CH* + C* → CHC*", "times": "2", "rev-vdW-DF2": [0.3, 1.35, -1.4, 1.1, 2.9], "r²SCAN+rVV10": [0.41, 1.48, -2.8, 0.0, 1.9], "optB88-vdW": [0.32, 1.36, -1.5, 1.1, 2.8], "RPBE": [0.26, 1.31, -0.9, 1.5, 3.2], "bonds_at_the_saddle": "C–C 2.12 Å", "log10_prefactor": 13.0}, {"step": "CHC* → C2* + H*", "times": "2", "rev-vdW-DF2": [0.48, 1.31, 0.7, 2.9, 4.5], "r²SCAN+rVV10": [0.42, 1.31, 0.7, 2.9, 4.5], "optB88-vdW": [0.52, 1.35, 0.3, 2.6, 4.2], "RPBE": [0.55, 1.37, 0.0, 2.4, 4.0], "bonds_at_the_saddle": "C–H 1.60 Å", "log10_prefactor": 14.4}, {"step": "2 C* → C2*", "times": "2", "rev-vdW-DF2": [0.74, 1.89, -6.7, -3.2, -0.8], "r²SCAN+rVV10": [0.87, 2.03, -8.3, -4.5, -1.8], "optB88-vdW": [0.73, 1.89, -6.8, -3.3, -0.8], "RPBE": [0.68, 1.84, -6.2, -2.8, -0.4], "bonds_at_the_saddle": "C–C 2.03 Å", "log10_prefactor": 13.4}, {"step": "Ru* → Ru(s)", "reaction_energy_eV": {"rev-vdW-DF2": -1.34, "r²SCAN+rVV10": -1.37, "optB88-vdW": -1.26, "RPBE": -1.24}}, {"step": "Ru(acac)3* + H* → Ru(acac)2* + Hacac*", "note": "Its top isn't a converged saddle, but is held where a learned potential's was.", "rev-vdW-DF2": [-1.18, 1.11, 1.6, 3.7, 5.1], "r²SCAN+rVV10": [-1.3, 1.11, 1.7, 3.7, 5.2], "optB88-vdW": [-0.93, 1.08, 1.9, 3.9, 5.3], "RPBE": [-0.16, 0.96, 3.2, 5.0, 6.3], "log10_prefactor": 13.4}, {"step": "Ru(acac)2* → Ru(CH3C(O)CHC(CH2)O)(acac)* + H*", "rev-vdW-DF2": [-0.67, 0.23, 11.9, 12.1, 12.3], "r²SCAN+rVV10": [-0.81, 0.16, 12.7, 12.8, 12.9], "optB88-vdW": [-0.61, 0.32, 11.0, 11.3, 11.6], "RPBE": [-0.55, 0.34, 10.7, 11.1, 11.4], "bonds_at_the_saddle": "C–H 1.40 Å", "log10_prefactor": 14.1}, {"step": "Hacac* → Hacac(g)", "rev-vdW-DF2": [1.78, 1.78, 0.7, 4.0, 6.2], "r²SCAN+rVV10": [2.17, 2.17, -3.4, 0.6, 3.4], "optB88-vdW": [1.73, 1.73, 1.2, 4.4, 6.6], "RPBE": [-0.16, 0.0, 13.0, 13.1, 13.1], "log10_prefactor": 19.7}, {"step": "Al* + H* → AlH*", "times": "13", "rev-vdW-DF2": [0.2, 0.23, 10.9, 11.4, 11.7], "r²SCAN+rVV10": [0.2, 0.24, 11.0, 11.4, 11.8], "optB88-vdW": [0.18, 0.22, 11.2, 11.6, 11.9], "RPBE": [0.17, 0.21, 11.2, 11.7, 11.9], "bonds_at_the_saddle": "Al–H 2.38 Å", "log10_prefactor": 13.4}]}, {"dose": "AlH3(N(CH3)3)", "sum": "3/4 AlH3(N(CH3)3)(g) + 13 AlH* + 4 C2* → 13 Al(s) + 3/4 AlH3(g) + 19/4 C2H4(g) + 3/4 HCN(g)", "steps": [{"step": "AlH3(N(CH3)3)(g) → AlH3(N(CH3)3)*", "times": "3/4", "rev-vdW-DF2": [-4.16, 0.0, 4.9, 4.9, 4.9], "r²SCAN+rVV10": [-4.76, 0.0, 4.9, 4.9, 4.9], "optB88-vdW": [-3.97, 0.0, 4.9, 4.9, 4.9], "RPBE": [-3.03, 0.0, 4.9, 4.9, 4.9]}, {"step": "AlH3(N(CH3)3)* → AlH3* + N(CH3)3*", "times": "3/4", "rev-vdW-DF2": [0.56, 1.38, 0.0, 2.5, 4.2], "r²SCAN+rVV10": [0.62, 1.58, -2.2, 0.7, 2.7], "optB88-vdW": [0.52, 1.28, 1.1, 3.3, 4.9], "RPBE": [0.96, 1.2, 1.9, 4.0, 5.5], "bonds_at_the_saddle": "Al–N 3.50 Å", "log10_prefactor": 14.6}, {"step": "N(CH3)3* → CH3N(CH2)CH3* + H*", "times": "3/4", "rev-vdW-DF2": [-0.4, 0.64, 7.4, 8.4, 9.0], "r²SCAN+rVV10": [-0.47, 0.66, 7.2, 8.2, 8.9], "optB88-vdW": [-0.24, 0.75, 6.2, 7.4, 8.2], "RPBE": [-0.15, 0.77, 6.0, 7.2, 8.1], "bonds_at_the_saddle": "C–H 1.51 Å", "log10_prefactor": 14.0}, {"step": "CH3N(CH2)CH3* → CH3N(CH)CH3* + H*", "times": "3/4", "rev-vdW-DF2": [-0.25, 0.34, 10.4, 10.9, 11.3], "r²SCAN+rVV10": [-0.26, 0.36, 10.2, 10.8, 11.1], "optB88-vdW": [-0.21, 0.38, 10.0, 10.6, 11.0], "RPBE": [-0.22, 0.36, 10.3, 10.8, 11.1], "bonds_at_the_saddle": "C–H 1.61 Å", "log10_prefactor": 13.9}, {"step": "CH3N(CH)CH3* → CH3N(C)CH3* + H*", "times": "3/4", "rev-vdW-DF2": [-0.66, 0.06, 13.0, 13.1, 13.1], "r²SCAN+rVV10": [-0.77, 0.0, 13.0, 13.1, 13.1], "optB88-vdW": [-0.58, 0.15, 12.8, 12.9, 13.0], "RPBE": [-0.7, 0.05, 13.0, 13.1, 13.1], "bonds_at_the_saddle": "C–H 1.45 Å", "log10_prefactor": 13.6}, {"step": "CH3N(C)CH3* → CH3N(C)CH2* + H*", "times": "3/4", "rev-vdW-DF2": [-0.02, 0.83, 5.2, 6.5, 7.4], "r²SCAN+rVV10": [-0.05, 0.83, 5.1, 6.4, 7.3], "optB88-vdW": [0.07, 0.95, 3.9, 5.4, 6.4], "RPBE": [0.17, 1.02, 3.2, 4.8, 5.9], "bonds_at_the_saddle": "C–H 1.50 Å", "log10_prefactor": 13.7}, {"step": "CH3N(C)CH2* → CH3N(C)CH* + H*", "times": "3/4", "rev-vdW-DF2": [-0.03, 0.63, 8.1, 9.1, 9.8], "r²SCAN+rVV10": [-0.11, 0.59, 8.6, 9.5, 10.1], "optB88-vdW": [0.08, 0.74, 7.0, 8.1, 8.9], "RPBE": [0.07, 0.71, 7.3, 8.4, 9.2], "bonds_at_the_saddle": "C–H 1.55 Å", "log10_prefactor": 14.7}, {"step": "CH3N(C)CH* → CH3NC* + CH*", "times": "3/4", "rev-vdW-DF2": [-0.71, 0.43, 9.2, 9.9, 10.5], "r²SCAN+rVV10": [-0.79, 0.46, 8.9, 9.7, 10.2], "optB88-vdW": [-0.76, 0.43, 9.2, 9.9, 10.4], "RPBE": [-0.81, 0.44, 9.2, 9.9, 10.4], "bonds_at_the_saddle": "N–C 1.83 Å", "log10_prefactor": 13.8}, {"step": "AlH3* → AlH3(g)", "times": "3/4", "rev-vdW-DF2": [3.7, 3.7, -22.3, -15.6, -11.0], "r²SCAN+rVV10": [4.17, 4.17, -27.3, -19.8, -14.5], "optB88-vdW": [3.53, 3.53, -20.5, -14.2, -9.7], "RPBE": [3.09, 3.09, -15.8, -10.3, -6.4], "log10_prefactor": 16.9}, {"step": "CH3NC* → CH2NC* + H*", "times": "3/4", "rev-vdW-DF2": [-0.01, 0.73, 6.1, 7.2, 8.0], "r²SCAN+rVV10": [-0.03, 0.73, 6.1, 7.2, 8.0], "optB88-vdW": [0.06, 0.83, 5.1, 6.4, 7.3], "RPBE": [0.08, 0.96, 3.7, 5.2, 6.3], "bonds_at_the_saddle": "C–H 1.62 Å", "log10_prefactor": 13.7}, {"step": "CH2NC* → CHNC* + H*", "times": "3/4", "rev-vdW-DF2": [-0.12, 0.43, 9.6, 10.1, 10.5], "r²SCAN+rVV10": [-0.27, 0.31, 10.8, 11.1, 11.3], "optB88-vdW": [0.0, 0.55, 8.3, 9.0, 9.6], "RPBE": [0.12, 0.65, 7.2, 8.1, 8.8], "bonds_at_the_saddle": "C–H 1.57 Å", "log10_prefactor": 13.8}, {"step": "CHNC* → CN* + CH*", "times": "3/4", "rev-vdW-DF2": [-0.89, 0.49, 8.6, 9.5, 10.1], "r²SCAN+rVV10": [-1.05, 0.51, 8.4, 9.3, 9.9], "optB88-vdW": [-0.93, 0.5, 8.5, 9.4, 10.0], "RPBE": [-0.91, 0.51, 8.4, 9.3, 9.9], "bonds_at_the_saddle": "N–C 1.80 Å", "log10_prefactor": 13.8}, {"step": "AlH* → Al* + H*", "times": "13", "rev-vdW-DF2": [-0.2, 0.03, 13.0, 13.1, 13.1], "r²SCAN+rVV10": [-0.2, 0.04, 13.0, 13.1, 13.1], "optB88-vdW": [-0.18, 0.04, 13.0, 13.1, 13.1], "RPBE": [-0.17, 0.04, 13.0, 13.1, 13.1], "bonds_at_the_saddle": "Al–H 2.38 Å", "log10_prefactor": 13.4}, {"step": "CN* + H* → HCN*", "times": "3/4", "rev-vdW-DF2": [0.1, 0.85, 4.3, 5.9, 7.0], "r²SCAN+rVV10": [0.2, 0.9, 3.7, 5.4, 6.6], "optB88-vdW": [0.11, 0.86, 4.2, 5.8, 6.9], "RPBE": [0.16, 0.84, 4.4, 6.0, 7.1], "bonds_at_the_saddle": "C–H 1.47 Å", "log10_prefactor": 13.4}, {"step": "HCN* → HCN(g)", "times": "3/4", "rev-vdW-DF2": [2.05, 2.05, -4.6, -0.9, 1.7], "r²SCAN+rVV10": [2.3, 2.3, -7.3, -3.1, -0.2], "optB88-vdW": [1.86, 1.86, -2.7, 0.7, 3.1], "RPBE": [1.21, 1.21, 4.3, 6.4, 8.0], "log10_prefactor": 17.1}, {"step": "C2* + H* → CHC*", "times": "4", "rev-vdW-DF2": [-0.48, 0.82, 4.7, 6.3, 7.4], "r²SCAN+rVV10": [-0.42, 0.89, 4.1, 5.7, 6.9], "optB88-vdW": [-0.52, 0.83, 4.7, 6.3, 7.3], "RPBE": [-0.55, 0.82, 4.8, 6.3, 7.4], "bonds_at_the_saddle": "C–H 1.60 Å", "log10_prefactor": 13.5}, {"step": "CHC* + H* → CH2C*", "times": "4", "rev-vdW-DF2": [0.1, 0.9, 3.8, 5.4, 6.6], "r²SCAN+rVV10": [0.18, 0.94, 3.3, 5.1, 6.3], "optB88-vdW": [-0.03, 0.91, 3.7, 5.4, 6.6], "RPBE": [-0.05, 0.89, 3.9, 5.6, 6.8], "bonds_at_the_saddle": "C–H 1.48 Å", "log10_prefactor": 13.4}, {"step": "CH2C* + H* → CH2CH*", "times": "4", "rev-vdW-DF2": [0.52, 0.62, 6.5, 7.7, 8.5], "r²SCAN+rVV10": [0.57, 0.66, 6.1, 7.3, 8.2], "optB88-vdW": [0.5, 0.62, 6.5, 7.7, 8.5], "RPBE": [0.49, 0.6, 6.7, 7.8, 8.6], "bonds_at_the_saddle": "C–H 1.52 Å", "log10_prefactor": 13.1}, {"step": "2 CH* → C2H2*", "times": "3/4", "rev-vdW-DF2": [0.42, 1.22, -0.2, 2.1, 3.7], "r²SCAN+rVV10": [0.53, 1.34, -1.6, 1.0, 2.7], "optB88-vdW": [0.45, 1.23, -0.4, 2.0, 3.6], "RPBE": [0.38, 1.17, 0.3, 2.5, 4.1], "bonds_at_the_saddle": "C–C 2.09 Å", "log10_prefactor": 12.8}, {"step": "C2H2* + H* → CH2CH*", "times": "3/4", "rev-vdW-DF2": [0.55, 0.93, 2.9, 4.7, 6.0], "r²SCAN+rVV10": [0.59, 1.0, 2.1, 4.0, 5.4], "optB88-vdW": [0.45, 0.87, 3.6, 5.2, 6.4], "RPBE": [0.44, 0.87, 3.6, 5.2, 6.4], "bonds_at_the_saddle": "C–H 1.55 Å", "log10_prefactor": 12.9}, {"step": "CH2CH* + H* → C2H4*", "times": "19/4", "rev-vdW-DF2": [0.31, 0.59, 6.7, 7.9, 8.7], "r²SCAN+rVV10": [0.35, 0.62, 6.4, 7.6, 8.4], "optB88-vdW": [0.27, 0.59, 6.7, 7.9, 8.7], "RPBE": [0.28, 0.58, 6.8, 8.0, 8.7], "bonds_at_the_saddle": "C–H 1.57 Å", "log10_prefactor": 13.1}, {"step": "C2H4* → C2H4(g)", "times": "19/4", "rev-vdW-DF2": [1.45, 1.45, 1.4, 4.1, 6.0], "r²SCAN+rVV10": [1.72, 1.72, -1.5, 1.7, 3.9], "optB88-vdW": [1.28, 1.28, 3.3, 5.6, 7.3], "RPBE": [0.53, 0.53, 11.2, 12.2, 12.9], "log10_prefactor": 16.9}, {"step": "Al* → Al(s)", "times": "13", "reaction_energy_eV": {"rev-vdW-DF2": 0.83, "r²SCAN+rVV10": 0.79, "optB88-vdW": 0.88, "RPBE": 0.51}}]}]}, "competing_reactions": {"fastest_steps_of_each_reactant_and_ligand": {"Ru(acac)3*": [{"step": "Ru(acac)3* → Ru(CH3C(O)CHC(CH2)O)(acac)2* + H*", "rev-vdW-DF2": [-1.77, 0.24, 11.6, 11.9, 12.0], "r²SCAN+rVV10": [-2.25, 0.13, 12.8, 12.8, 12.8], "optB88-vdW": [-1.5, 0.34, 10.5, 10.9, 11.3], "RPBE": [-0.39, 0.28, 11.2, 11.5, 11.7], "bonds_at_the_saddle": "C–H 1.42 Å", "log10_prefactor": 14.0}, {"step": "Ru(acac)3* → Ru(acac)2* + acac*", "note": "Its top is the highest of several saddles.", "rev-vdW-DF2": [-1.77, 0.41, 8.1, 8.9, 9.5], "r²SCAN+rVV10": [-1.97, 0.45, 7.7, 8.6, 9.2], "optB88-vdW": [-1.48, 0.37, 8.5, 9.3, 9.8], "RPBE": [-0.64, 0.32, 9.1, 9.8, 10.2], "bonds_at_the_saddle": "Ru–O 2.08 Å", "log10_prefactor": 12.5}, {"step": "Ru(acac)3* + H* → Ru(acac)2* + Hacac*", "values": "as above"}, {"step": "Ru(acac)3* → Ru(acac)3(g)", "rev-vdW-DF2": [3.3, 3.3, -12.5, -6.3, -1.9], "r²SCAN+rVV10": [3.88, 3.88, -18.7, -11.4, -6.3], "optB88-vdW": [3.23, 3.23, -11.8, -5.7, -1.4], "RPBE": [-1.01, 0.0, 13.0, 13.1, 13.1], "log10_prefactor": 22.7}], "AlH3(N(CH3)3)*": [{"step": "AlH3(N(CH3)3)* → AlH2(N(CH3)3)* + H*", "rev-vdW-DF2": [-0.02, 0.1, 13.0, 13.1, 13.1], "r²SCAN+rVV10": [0.0, 0.11, 12.9, 13.0, 13.1], "optB88-vdW": [0.01, 0.12, 12.8, 12.9, 13.1], "RPBE": [-0.02, 0.12, 12.8, 13.0, 13.1], "bonds_at_the_saddle": "Al–H 2.52 Å", "log10_prefactor": 14.0}, {"step": "AlH3(N(CH3)3)* → AlH2(N(CH3)3)* + H*, with no saddle by assumption", "note": "Many starts of AlH3(N(CH3)3)* fell apart as they relaxed on the learned potential PET-MAD, so the simulation lets it split and rejoin with no saddle, beside any path that has one. DFT didn't test that.", "reaction_energy_eV": {"rev-vdW-DF2": -0.02, "r²SCAN+rVV10": 0.0, "optB88-vdW": 0.01, "RPBE": -0.02}}, {"step": "AlH3(N(CH3)3)* → AlH3* + N(CH3)3*", "values": "as above"}, {"step": "AlH3(N(CH3)3)* → AlH3(N(CH3)3)(g)", "rev-vdW-DF2": [4.16, 4.16, -26.1, -18.5, -13.2], "r²SCAN+rVV10": [4.76, 4.76, -32.4, -23.8, -17.7], "optB88-vdW": [3.97, 3.97, -24.0, -16.8, -11.7], "RPBE": [3.03, 3.03, -14.0, -8.5, -4.7], "log10_prefactor": 18.1}], "acac*": [{"step": "acac* → CH3C(O)CHC(CH2)O* + H*", "rev-vdW-DF2": [-0.54, 0.24, 12.0, 12.2, 12.4], "r²SCAN+rVV10": [-0.72, 0.12, 13.0, 13.1, 13.1], "optB88-vdW": [-0.45, 0.34, 11.0, 11.4, 11.7], "RPBE": [-0.41, 0.34, 11.0, 11.4, 11.7], "bonds_at_the_saddle": "C–H 1.43 Å", "log10_prefactor": 14.4}], "N(CH3)3*": [{"step": "N(CH3)3* → CH3N(CH2)CH3* + H*", "values": "as above"}, {"step": "N(CH3)3* → N(CH3)3(g)", "rev-vdW-DF2": [1.3, 1.3, 3.8, 6.1, 7.6], "r²SCAN+rVV10": [1.56, 1.56, 1.1, 3.9, 5.7], "optB88-vdW": [1.35, 1.35, 3.3, 5.7, 7.3], "RPBE": [0.08, 0.08, 13.0, 13.1, 13.1], "log10_prefactor": 17.5}]}, "the_precursor_alone": {"about": "One dose and purge of the precursor on the clean face at 400 °C, in rev-vdW-DF2's simulation.", "gases_given_off_less_taken_up_per_nm2": {"H2(g)": 8.9, "CO(g)": 5.1, "Ru(acac)3(g)": -0.85}, "left_on_each_nm2": {"C2*": 2.9, "C*": 1.8}, "one_of_its_routes": "Ru(acac)3(g) → Ru(s) + 6 CO(g) + 21/2 H2(g) + 3 C2* + 3 C*", "steps": [{"step": "Ru(acac)3(g) → Ru(acac)3*", "values": "as above"}, {"step": "Ru(acac)3* → Ru(CH3C(O)CHC(CH2)O)(acac)2* + H*", "values": "as above"}, {"step": "Ru(CH3C(O)CHC(CH2)O)(acac)2* → Ru(acac)2* + CH3C(O)CHC(CH2)O*", "rev-vdW-DF2": [-0.54, 0.59, 7.0, 8.1, 8.9], "r²SCAN+rVV10": [-0.44, 0.82, 4.5, 6.1, 7.2], "optB88-vdW": [-0.43, 0.57, 7.3, 8.3, 9.1], "RPBE": [-0.67, 0.37, 9.4, 10.1, 10.6], "bonds_at_the_saddle": "Ru–O 2.77 Å", "log10_prefactor": 13.3}, {"step": "Ru(acac)2* → Ru(CH3C(O)CHC(CH2)O)(acac)* + H*", "values": "as above"}, {"step": "Ru(CH3C(O)CHC(CH2)O)(acac)* → Ru(acac)* + CH3C(O)CHC(CH2)O*", "values": "as above"}, {"step": "Ru(acac)* → Ru(CH3C(O)CHC(CH2)O)* + H*", "values": "as above"}, {"step": "Ru(CH3C(O)CHC(CH2)O)* → Ru* + CH3C(O)CHC(CH2)O*", "values": "as above"}, {"step": "CH3C(O)CHC(CH2)O* → CH2C(O)CHC(CH2)O* + H*", "times": "3", "values": "as above"}, {"step": "CH2C(O)CHC(CH2)O* → CH2C(O)CHC(CH)O* + H*", "times": "3", "values": "as above"}, {"step": "CH2C(O)CHC(CH)O* → CH2C(O)CHC(C)O* + H*", "times": "3", "values": "as above"}, {"step": "CH2C(O)CHC(C)O* → CH2C(CH)O* + CCO*", "times": "3", "values": "as above"}, {"step": "CH2C(CH)O* → CH2C(C)O* + H*", "times": "3", "values": "as above"}, {"step": "CH2C(C)O* → CCO* + CH2*", "times": "3", "values": "as above"}, {"step": "CCO* → CO* + C*", "times": "6", "values": "as above"}, {"step": "CO* → CO(g)", "times": "6", "rev-vdW-DF2": [2.03, 2.03, -5.3, -1.7, 0.8], "r²SCAN+rVV10": [2.22, 2.22, -7.3, -3.4, -0.6], "optB88-vdW": [1.99, 1.99, -4.8, -1.3, 1.1], "RPBE": [1.65, 1.65, -1.2, 1.7, 3.7], "log10_prefactor": 16.2}, {"step": "CH2* → CH* + H*", "times": "3", "values": "as above"}, {"step": "CH* + C* → CHC*", "times": "3", "values": "as above"}, {"step": "CHC* → C2* + H*", "times": "3", "values": "as above"}, {"step": "2 H* → H2*, with no saddle by assumption", "times": "21/2", "note": "Many starts of H2* fell apart as they relaxed on the learned potential PET-MAD, so the simulation lets it split and rejoin with no saddle, beside any path that has one. DFT didn't test that.", "reaction_energy_eV": {"rev-vdW-DF2": 0.71, "r²SCAN+rVV10": 0.77, "optB88-vdW": 0.67, "RPBE": 0.66}}, {"step": "H2* → H2(g)", "times": "21/2", "rev-vdW-DF2": [0.52, 0.52, 9.1, 9.9, 10.5], "r²SCAN+rVV10": [0.69, 0.69, 7.3, 8.5, 9.3], "optB88-vdW": [0.44, 0.44, 9.9, 10.6, 11.1], "RPBE": [0.28, 0.28, 11.6, 12.0, 12.3], "log10_prefactor": 14.5}, {"step": "Ru* → Ru(s)", "values": "as above"}]}, "by_thermodynamics": {"about": "Each reactant's most favourable overall reaction by itself or with the film, whatever its rate, among the calculated solids and this network's gases, by rev-vdW-DF2's free energy at 300 °C.", "Ru(acac)3": {"reaction": "Ru(acac)3(g) → Ru(s) + 27/4 C(s) + 3 CO2(g) + 21/4 CH4(g)", "electronic energy, and free energy at 200, 300 and 400 °C with each gas at 1 bar, in eV": {"rev-vdW-DF2": [-4.47, -9.47, -10.4, -11.32], "r²SCAN+rVV10": [-4.12, -9.11, -10.05, -10.97], "optB88-vdW": [-4.3, -9.3, -10.24, -11.15], "RPBE": [-5.27, -10.27, -11.2, -12.12]}, "agreement": "The functionals agree on the sign at 300 °C, where they differ by up to 1.15 eV, or 11% of its mean size."}, "AlH3(N(CH3)3)": {"reaction": "AlH3(N(CH3)3)(g) → AlN(s) + 3 CH4(g)", "electronic energy, and free energy at 200, 300 and 400 °C with each gas at 1 bar, in eV": {"rev-vdW-DF2": [-4.87, -5.97, -6.21, -6.44], "r²SCAN+rVV10": [-5.29, -6.39, -6.63, -6.86], "optB88-vdW": [-4.94, -6.04, -6.27, -6.5], "RPBE": [-4.98, -6.09, -6.32, -6.55]}, "agreement": "The functionals agree on the sign at 300 °C, where they differ by up to 0.42 eV, or 7% of its mean size."}}, "decomposition_in_the_gas": {"method": "Single points in Gaussian bases in our DFT code, on PBE0-D3(BJ) structures, for the single steps that a search with the learned potential OrbMol-v2 found likeliest. Saddles have transition-state theory's rates, and bonds that break without one a ceiling, from rejoining at every collision. The rates are for 10 Pa of the vapour in 100 Pa of N2, and are forward ones alone, so less is lost where the products rejoin. Surfaces, chains and routes of several steps aren't counted, and can be far faster. Against 5 measured rates of silanes' and aluminium alkyls' eliminations at high pressure, the rates were off by a mean factor of 18.1 in ωB97M-V, 19.8 in PBE0-D3(BJ) and 86.0 in r²SCAN-D4. As free-energy barriers, in ωB97M-V, 8 differences between them of over 0.2 eV (0.68 on average) were 29% off, and 100% had the right sign. So ωB97M-V missed our pass mark (tenfold, with differences under 50% off and 85% right in sign). No transition metal's rate was checked, nor the slowing at low pressure. These rates aren't in the simulation.", "Ru(acac)3": {"fastest_at_400_°C": "Ru(acac)3 → Ru(CH3C(O)CHCO)(acac)2 + CH3", "log10 of a ceiling on the calculated channels' forward rate per second at 200, 300 and 400 °C": {"ωB97M-V": [-11.2, -6.0, -2.2], "PBE0-D3(BJ)": [-10.8, -5.5, -1.7], "r²SCAN-D4": [-7.6, -3.1, 0.1], "ωB97M(2)": [-9.3, -4.5, -1.1]}}, "AlH3(N(CH3)3)": {"fastest_at_400_°C": "AlH3(N(CH3)3) → AlH3 + N(CH3)3", "log10 of a ceiling on the calculated channels' forward rate per second at 200, 300 and 400 °C": {"ωB97M-V": [2.3, 4.2, 5.3], "PBE0-D3(BJ)": [2.3, 4.2, 5.3], "r²SCAN-D4": [2.0, 4.1, 5.2], "ωB97M(2)": [2.2, 4.2, 5.3], "CCSD(T)": [2.1, 4.1, 5.3]}}}}, "simulated_growth": {"about": "Simulated every 25 °C. Growth is the metal's atoms a nm² in the last cycle, and counts from 0.15. It's unlimited, as in chemical vapour deposition, if it's over 30 or if a dose of the precursor by itself still deposits over a quarter as much after 200 to 1,900 s of it, on the shared steps, which lack any traps or routes that this cycle's add. That deposit may then still be changing, by tenfold or more. What one reactant deposits otherwise is named at about that share, and etching is a net loss of the metal. Such rates assume an endless supply of gas. Self-limited growth needn't be saturated, since the cycle may clear the residues that stop a reactant by itself. A window is where growth is self-limited, the metal's share of the deposit is within 9 at.% of the film's, the precursor doesn't go on depositing with its residues, and no foreign solid is named. One is named only if it's favoured at the end of every dose (in unlimited growth, of the precursor's), among the elements and the incomplete set of compounds, nearly all binary, that were calculated. The face also has to hold over one atom a nm² of each of its foreign elements, even if only in whole ligands, so a solid may be favoured within a window too. Of several, the one that gains most for each of its atoms is named, though another may be more stable. All four functionals put every checked deposition from a halide, a carbonyl or RuO4 too far uphill, by about half of its enthalpy's mean size, so a lack of growth, or etching, may be false even where they agree.", "doubt": "The precursor's carbon has no sink in the model's main runs, so any that stays shuts the face, and limits the growth by assumption. A lack of deposition by the precursor alone, or a window's upper end, is therefore no sign that it's stable. In the other limit, if its carbon can also become graphite with no barrier, which may be too easy, the precursor alone first goes on depositing at 175 °C in rev-vdW-DF2. Only bare C atoms and chains become graphite, so any other fragments can jam the face, and delay that by over 100 K.", "rev-vdW-DF2": {"outcomes": {"50 °C": "no growth of Ru, with solid C favoured", "75 °C": "no growth of Ru, with solid AlN favoured; the co-reactant by itself, from the clean face, goes on depositing its own metal", "100 to 125 °C": "the cycles deposit an excess of the co-reactant's metal, with solid Al2O3 favoured; the co-reactant by itself, from the clean face, goes on depositing its own metal", "150 to 350 °C": "the cycles deposit an excess of the co-reactant's metal, with solid AlN favoured; the co-reactant by itself, from the clean face, goes on depositing its own metal", "375 to 425 °C": "the cycles deposit an excess of the co-reactant's metal, with solid Ru2Al3 favoured; the co-reactant by itself, from the clean face, goes on depositing its own metal", "450 to 650 °C": "the cycles deposit an excess of the co-reactant's metal, with solid C favoured; the co-reactant by itself, from the clean face, goes on depositing its own metal"}, "°C": [100, 150, 200, 250, 300, 350, 400], "Ru in a cycle": [0, 0, 0, 0, 0, 0, 0], "Al in a cycle": [2.1, 120, 2800, 35000, 280000, 1600000, 7300000], "Ru from the precursor alone, with no sink for its carbon": [0, 0, 0, 0, 0, 0, 0], "Ru from the precursor alone, if its residues can form solids, and its carbon graphite, with no barrier": [0, 0.025, 0.96, 15, 150, 1100, 6000], "atoms from AlH3(N(CH3)3) alone, in one dose after a long exposure of the clean face": [2.5, 120, 2800, 35000, 280000, 1600000, 7300000], "C left in broken ligands by its first dose": [9.2, 10, 16, 13, 11, 9.0, 7.7], "at_75_°C_where_the_cycles_give_no_growth": {"left_on_each_nm2": {"Al*": 16, "H*": 4.0, "Al(N(CH3)3)*": 3.3, "CH*": 1.8}, "most_limiting_step": "Ru(CH3C(O)CHC(CH2)O)(acac)* → Ru(acac)* + CH3C(O)CHC(CH2)O*, in the dose and purge of AlH3(N(CH3)3). Its barrier on the bare face is 1.27 eV. Made ten times faster both ways, it raises the growth a few cycles later from 0.00055 to 0.0052, the most of 17 tried that pile up no residue. Over the last 20 of 200 more cycles the mean growth is 0.0017 with that haste, and 0.00049 without."}}, "r²SCAN+rVV10": {"outcomes": {"50 to 100 °C": "no growth of Ru, with solid C favoured", "125 °C": "no growth of Ru, with solid Al2O3 favoured; the co-reactant by itself, from the clean face, goes on depositing its own metal", "150 °C": "the cycles deposit an excess of the co-reactant's metal, with solid Al2O3 favoured; the co-reactant by itself, from the clean face, goes on depositing its own metal", "175 to 450 °C": "the cycles deposit an excess of the co-reactant's metal, with solid AlN favoured; the co-reactant by itself, from the clean face, goes on depositing its own metal", "475 to 650 °C": "the cycles deposit an excess of the co-reactant's metal, with solid Ru2Al3 favoured; the co-reactant by itself, from the clean face, goes on depositing its own metal"}, "°C": [100, 150, 200, 250, 300, 350, 400], "Ru in a cycle": [0, 0, 0, 0, 0.0062, 0.047, 0.064], "Al in a cycle": [0, 1.4, 38, 880, 10000, 80000, 450000], "Ru from the precursor alone, with no sink for its carbon": [0, 0.0057, 0, 0, 0, 0, 0], "Ru from the precursor alone, if its residues can form solids, and its carbon graphite, with no barrier": [0, 0.0072, 0.12, 2.3, 28, 240, 1400], "atoms from AlH3(N(CH3)3) alone, in one dose after a long exposure of the clean face": [0, 1.6, 38, 880, 10000, 80000, 450000], "C left in broken ligands by its first dose": [9.2, 9.1, 10, 15, 12, 12, 11], "at_125_°C_where_the_cycles_give_no_growth": {"left_on_each_nm2": {"Al*": 16, "H*": 4.4, "CH*": 3.0, "Al(N(CH3)3)*": 3.0}, "most_limiting_step": "None was confirmed. Making Ru(CH3C(O)CHC(CH2)O)(acac)* → Ru(acac)* + CH3C(O)CHC(CH2)O* ten times faster both ways raises the growth a few cycles later from 0.0017 to 0.014, the most of 15 tried that pile up no residue, but that gain fades. Over the last 20 of 200 more cycles the mean growth is 0.00058 with that haste, and 0.0012 without. No other step was followed so long."}}, "optB88-vdW": {"outcomes": {"50 °C": "no growth of Ru, with solid C favoured", "75 °C": "no growth of Ru, with solid AlN favoured; the co-reactant by itself, from the clean face, goes on depositing its own metal", "100 to 125 °C": "the cycles deposit an excess of the co-reactant's metal, with solid Al2O3 favoured; the co-reactant by itself, from the clean face, goes on depositing its own metal", "150 to 400 °C": "the cycles deposit an excess of the co-reactant's metal, with solid AlN favoured; the co-reactant by itself, from the clean face, goes on depositing its own metal", "425 to 450 °C": "the cycles deposit an excess of the co-reactant's metal, with solid RuAl2 favoured; the co-reactant by itself, from the clean face, goes on depositing its own metal", "475 to 650 °C": "the cycles deposit an excess of the co-reactant's metal, with solid C favoured; the co-reactant by itself, from the clean face, goes on depositing its own metal"}, "°C": [100, 150, 200, 250, 300, 350, 400], "Ru in a cycle": [0, 0, 0, 0.02, 0.026, 0.0098, 0], "Al in a cycle": [8.8, 420, 8500, 97000, 710000, 3800000, 11000000], "Ru from the precursor alone, with no sink for its carbon": [0, 0.013, 0, 0, 0, 0, 0], "Ru from the precursor alone, if its residues can form solids, and its carbon graphite, with no barrier": [0, 0.043, 1.3, 14, 160, 1000, 5100], "atoms from AlH3(N(CH3)3) alone, in one dose after a long exposure of the clean face": [9.7, 420, 8500, 97000, 710000, 3800000, 11000000], "C left in broken ligands by its first dose": [9.1, 9.3, 13, 11, 9.2, 8.0, 7.0], "at_75_°C_where_the_cycles_give_no_growth": {"left_on_each_nm2": {"Al*": 16, "Al(N(CH3)3)*": 3.3, "H*": 2.8, "CH*": 1.7}, "most_limiting_step": "Ru(CH3C(O)CHC(CH2)O)(acac)* → Ru(acac)* + CH3C(O)CHC(CH2)O*, in the dose and purge of AlH3(N(CH3)3). Its barrier on the bare face is 1.33 eV. Made ten times faster both ways, it raises the growth a few cycles later from 8.5e-05 to 0.00084, the most of 18 tried that pile up no residue. Over the last 20 of 200 more cycles the mean growth is 0.00071 with that haste, and 8.3e-05 without."}}, "RPBE": {"outcomes": {"50 to 75 °C": "no growth of Ru, with solid RuAl favoured", "100 °C": "no growth of Ru, with solid AlN favoured; the co-reactant by itself, from the clean face, goes on depositing its own metal", "125 °C": "the cycles deposit an excess of the co-reactant's metal, with solid RuAl2 favoured; the co-reactant by itself, from the clean face, goes on depositing its own metal", "150 °C": "the cycles deposit an excess of the co-reactant's metal, with solid AlN favoured; the co-reactant by itself, from the clean face, goes on depositing its own metal", "175 to 200 °C": "the cycles deposit an excess of the co-reactant's metal, with solid RuAl2 favoured; the co-reactant by itself, from the clean face, goes on depositing its own metal", "225 to 300 °C": "the cycles deposit an excess of the co-reactant's metal, with solid Ru2Al3 favoured; the co-reactant by itself, from the clean face, goes on depositing its own metal", "325 to 350 °C": "the cycles deposit an excess of the co-reactant's metal, with solid RuAl2 favoured; the co-reactant by itself, from the clean face, goes on depositing its own metal", "375 to 650 °C": "the cycles deposit an excess of the co-reactant's metal, with solid Ru2Al3 favoured; the co-reactant by itself, from the clean face, goes on depositing its own metal"}, "°C": [100, 150, 200, 250, 300, 350, 400], "Ru in a cycle": [0, 0, 0, 0, 0, 0, 0], "Al in a cycle": [0.73, 43, 1100, 15000, 130000, 810000, 3800000], "Ru from the precursor alone, with no sink for its carbon": [0, 0, 0, 0, 0, 0, 0], "Ru from the precursor alone, if its residues can form solids, and its carbon graphite, with no barrier": [0, 0, 0, 0, 0, 0, 0], "atoms from AlH3(N(CH3)3) alone, in one dose after a long exposure of the clean face": [0.73, 43, 1100, 15000, 130000, 810000, 3800000], "C left in broken ligands by its first dose": [0, 0, 0, 0, 0, 0, 0], "at_100_°C_where_the_cycles_give_no_growth": {"left_on_each_nm2": {"Al*": 16, "Al(N(CH3)3)*": 3.4}}}, "rev-vdW-DF2, if every adsorbate crowds every other": {"50 to 150 °C": "no growth of Ru, with solid C favoured", "175 to 650 °C": "no growth of Ru, with solid Ru2Al3 favoured"}}, "one_simulated_cycle": {"about": "Cycle 3 of rev-vdW-DF2's simulation at 400 °C, on each nm². Only the largest amounts are given.", "doses": [{"dose": "Ru(acac)3", "gases_given_off_less_taken_up": {"H2(g)": 0.06, "N(CH3)3(g)": 0.0061}, "left_after_its_purge": {"Al*": 16, "C2*": 5.3, "Al(N(CH3)3)*": 3.0, "AlH*": 0.69, "C*": 0.58, "CHC*": 0.069}}, {"dose": "AlH3(N(CH3)3)", "gases_given_off_less_taken_up": {"H2(g)": 11000000, "AlH3(N(CH3)3)(g)": -7300000, "N(CH3)3(g)": 7300000, "HCN(g)": 55, "C2H4(g)": 55, "CH4(g)": 1.2, "C2H2(g)": 0.042}, "left_after_its_purge": {"Al*": 16, "C2*": 5.2, "Al(N(CH3)3)*": 3.0, "AlH*": 0.68, "C*": 0.58, "CHC*": 0.15}}]}, "simulated_window_up_to_400_°C": {"rev-vdW-DF2": "none", "r²SCAN+rVV10": "none", "optB88-vdW": "none", "RPBE": "none", "agreement": "No functional has one.", "rev-vdW-DF2, if every adsorbate crowds every other": "none"}}